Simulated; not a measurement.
{"formula": "Hf2Pt2CuZn", "space_group": "Ibam", "property": "relaxed structure and formation energy", "method": {"name": "r²SCAN", "program": "dft", "known_error": "On alloys and other crystals with few anions or none in our tests, it missed measured formation enthalpies by 0.05 eV per atom and volumes by 1.5% on average. Its competing phases and elements may have used any of our builds. Put on one zero, their energies agreed within 0.13 meV per atom in nine of ten, but about one magnetic run in fifty ended in another state."}, "notes": ["A learned potential took the relaxation's first steps, and DFT finished it. No distortion of lower symmetry was looked for, except any that an order of spins or orbitals brings, so the crystal may be unstable against one.", "The values with spin–orbit coupling rest on a further run, with no atom moved. All the others leave it out.", "The hull is built from a list of measured and predicted phases of these elements, in the same method. Most of those were relaxed by a learned potential and then loosely by DFT, which in a few left the potential's cell as it was.", "In our tests the cohesive energies of 22 transition metals missed by 0.4 eV per atom on average, and a compound carries its elements' errors in proportion.", "The states at the Fermi level are averaged over about 0.1 eV.", "The formation energy is relative to hcp Hf, fcc Pt, fcc Cu and hcp Zn.", "Our list of phases has no other structure of this formula, so none was compared."], "structure": {"cell": {"a": 5.404, "b": 14.193, "c": 5.302}, "sites": [["Hf", "8j", 0.2053, 0.1707, 0], ["Pt", "8j", 0.2126, 0.3624, 0], ["Cu", "4a", 0, 0, 0.25], ["Zn", "4b", 0.5, 0, 0.25]], "relaxed_in": "r²SCAN", "before_relaxation": {"source": "a calculated one from the Alexandria database", "space_group": "Ibam", "cell": {"a": 5.445, "b": 14.325, "c": 5.329}, "sites": [["Hf", "8j", 0.2039, 0.1713, 0], ["Pt", "8j", 0.2123, 0.3611, 0], ["Cu", "4a", 0, 0, 0.25], ["Zn", "4b", 0.5, 0, 0.25]]}}, "values": {"formation_energy_eV_per_atom": -0.812, "energy_above_hull_meV_per_atom": 55, "cohesive_energy_eV_per_atom": 5.72, "band_gap_eV": 0.0, "states_at_fermi_level_per_eV_per_atom": 0.41, "unenhanced_sommerfeld_coefficient_mJ_per_K2_per_mol_of_atoms": 0.98, "density_g_per_cm3": 14.31, "volume_Å3_per_atom": 16.95, "magnetic_order": "none", "formation_energy_with_spin_orbit_eV_per_atom": -0.81, "band_gap_with_spin_orbit_eV": 0.0, "states_at_fermi_level_with_spin_orbit_per_eV_per_atom": 0.43, "dimensions_of_bonding": 3, "is_polar": false, "nearest_neighbours_Å": {"Pt–Zn": 2.63, "Cu–Cu": 2.65, "Hf–Pt": 2.7}, "neighbours": {"Hf": "5 Pt at 2.70 to 2.78 Å, 2 Cu at 2.98 Å, 2 Zn at 3.19 Å and 6 Hf (2 at 3.46, 2 at 3.51 and 2 at 3.52 Å)", "Pt": "2 Zn at 2.63 Å, 5 Hf at 2.70 to 2.78 Å and 2 Cu at 2.83 Å", "Cu": "2 Cu at 2.65 Å, 2 Zn at 2.70 Å, 4 Pt at 2.83 Å and 4 Hf at 2.98 Å [distorted cuboctahedron]", "Zn": "4 Pt at 2.63 Å, 2 Zn at 2.65 Å, 2 Cu at 2.70 Å and 4 Hf at 3.19 Å [cuboctahedron]"}, "shortest_distances_of_other_pairs_Å": {"Pt–Pt": 3.51}, "lowest_mixture_of_other_formulas": [{"formula": "HfPtCu", "space_group": "Cmcm", "share_of_atoms": 0.5, "formation_energy_eV_per_atom": -0.825, "structure_is_by_analogy": true}, {"formula": "HfPtZn", "space_group": "Cmcm", "share_of_atoms": 0.5, "formation_energy_eV_per_atom": -0.908, "structure_is_by_analogy": true}], "energy_above_that_mixture_meV_per_atom": 55}, "notes_on_the_results": {"notes": ["No lower state came from starting with parallel or opposed spins."]}, "run_times": {"relaxation_and_ground_state": ["The learned potential PET-MAD, first guess at the structure, which DFT may not use (12 atoms): 16 s on 4 vCPUs (AMD EPYC).", "r²SCAN single point, 7 runs (12 atoms): from 17 s (160 k-points, light settings) to 65 s (160 k-points, spin-polarised, light settings) on 4 vCPUs (Intel Xeon), summing to 3.9 min.", "r²SCAN single point, 4 runs: from 16 s to 28 s (both of those: 24 atoms, 80 k-points, spin-polarised, light settings) on 16 vCPUs, summing to 81 s.", "r²SCAN relaxation (12 atoms, 200 k-points, 6 steps): 8 s on 16 vCPUs (AMD EPYC).", "r²SCAN single point with band energies (12 atoms, 240 k-points, bands at 220 k-points): 12 s on 16 vCPUs (AMD EPYC).", "r²SCAN single point with density of states (12 atoms, 128 k-points, 1,024-point k-mesh for the density of states): 8 s on 16 vCPUs (AMD EPYC).", "r²SCAN+SOC single point with density of states (12 atoms, 128 k-points, 1,024-point k-mesh for the density of states): 34 s on 16 vCPUs (AMD EPYC).", "Together these used 55 vCPU-minutes."]}}